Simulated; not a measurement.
{"formula": "NbO2F", "space_group": "Cc", "property": "orbital make-up of the electronic states", "method": {"name": "r²SCAN, with Löwdin's projections of the states", "program": "our DFT code", "known_error": "In our tests on 61 crystals, our DFT code and VASP agreed within 0.05 eV on a centre and 1 point on a share nine times in ten, but another choice of orbitals often changes a share by 10 to 60% of itself, and typically moves a centre by 0.1 eV, or by 0.3 for an early metal's d and 0.7 for a metal's p."}, "notes": ["Our DFT code projects the states on free atoms' orbitals, made orthogonal by Löwdin's method, and our own script averages over energy, so counts and shares are approximate.", "A shell's centre is the mean energy of the middle 80% of its filled states, over all its element's atoms, and its marks are the means around their 10% and 90% points. Its count includes its share of the bonds, so a formally empty shell has one too.", "What a shell has below the lowest energy that is counted, as in the 2s bands of N, O and F, is left out, so its count can be short.", "Energies are from the valence-band top, and states are counted down to −12 eV. A shell may have gaps between its marks, so its centre is a mean and needn't be a level. Weight in a distant band can pull a mark far out, and the centre too.", "The shares of the highest filled and the lowest empty state are means over any states that are degenerate with them. Those within 0.3 eV can differ, since a flatter band nearby can outweigh that state.", "The rest of the states lies in shells that aren't named, such as most elements' outer s, or in no orbital, as between the atoms. Most metals' empty p shells aren't projected on, so their neighbours' counts and shares take in part of that weight.", "The remaining notes are on the crystal's structure and ground state.", "The gap in r²SCAN is typically 20 to 30% too narrow, by our tests."], "structure": {"cell": {"a": 9.389, "b": 5.545, "c": 5.595, "beta": 125.55}, "sites": [["Nb", "4a", 0, 0.2183, 0], ["O", "4a", 0.0391, 0.0274, 0.7668], ["O", "4a", 0.2614, 0.3016, 0.2713], ["F", "4a", 0.4859, 0.0246, 0.7671]], "relaxed_in": "r²SCAN", "starting_structure": "a calculated one from the Materials Project"}, "values": {"filled_shells": {"Nb 4d": {"electrons_per_atom": 2.4, "centre_eV": -3.52, "lower_mark_eV": -5.5, "upper_mark_eV": -1.4}, "O 2p": {"electrons_per_atom": 4.8, "centre_eV": -2.01, "lower_mark_eV": -4.3, "upper_mark_eV": -0.4}, "F 2p": {"electrons_per_atom": 5.6, "centre_eV": -3.57, "lower_mark_eV": -5.4, "upper_mark_eV": -2.0}}, "shares_within_0.3_eV_of_the_valence_band_top_percent": {"O 2p": 93, "F 2p": 4, "Nb 4d": 2, "the rest": 1}, "shares_within_0.3_eV_of_the_conduction_band_bottom_percent": {"Nb 4d": 94, "O 2p": 3, "F 2p": 1, "the rest": 2}, "shares_of_the_highest_filled_state_percent": {"O 2p": 93, "F 2p": 4, "Nb 4d": 1, "the rest": 1}, "shares_of_the_lowest_empty_state_percent": {"Nb 4d": 97, "O 2p": 2, "the rest": 1}}, "ground_state": {"method": "r²SCAN", "program": "our DFT code", "energy_above_hull_meV_per_atom": 37, "magnetic_order": "none"}, "notes_on_the_results": {"notes": ["The remaining notes are on the crystal's structure and ground state.", "The crystal lies 37 meV per atom above another structure of this formula, one from our own calculations in space group P3_121."]}, "run_times": {"this_property": ["Our DFT code, r²SCAN single point with density of states (8 atoms, 7×7×7 k-mesh, 14×14×14 k-mesh for the density of states): 30 s on 16 vCPUs (AMD EPYC)."]}}